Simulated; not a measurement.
{"formula": "LiTl2YBr6", "space_group": "P2_1/c", "property": "relaxed structure and formation energy", "method": {"name": "r²SCAN+rVV10", "program": "our DFT code"}, "notes": ["A learned potential took the relaxation's first steps, and DFT finished it. No distortion of lower symmetry was looked for, except any that an order of spins or orbitals brings, so the crystal may be unstable against one.", "The values with spin–orbit coupling rest on a further run, with no atom moved. All the others leave it out. In our tests on six compounds, our DFT code and VASP differed by 0.01 eV per atom on average in the coupling's effect on the formation energy.", "The hull is built from a list of measured and predicted phases of these elements, in the same method. Most of those were relaxed by a learned potential and then loosely by DFT, which in a few left the potential's cell as it was.", "In our tests the cohesive energies of 22 transition metals missed by 0.4 eV per atom on average, and a compound carries its elements' errors in proportion.", "Without spin–orbit coupling, which lowers free atoms of Tl, Pb, Bi and Po, the cohesive energy is too high.", "A label such as Br1 counts that element's sites, in the structure's order.", "The formation energy is relative to bcc Li, hcp Tl, hcp Y (ferromagnetic in r²SCAN+rVV10, unlike the real metal; the moments lower that metal by about 40 meV per Y atom) and solid Br₂.", "Our list of phases has no other structure of this formula, so none was compared.", "The gap of a halide in r²SCAN+rVV10 is typically 25 to 35% too narrow, by our tests.", "With spin–orbit coupling a gap in r²SCAN+rVV10 is usually too narrow, so it needn't be nearer the real one than the gap without."], "values": {"formation_energy_eV_per_atom": -1.6, "energy_above_hull_meV_per_atom": 16, "cohesive_energy_eV_per_atom": 3.56, "band_gap_eV": 3.84, "gap_is_direct": false, "least_direct_gap_eV": 4.11, "density_g_per_cm3": 5.37, "volume_Å3_per_atom": 30.45, "magnetic_order": "none", "formation_energy_with_spin_orbit_eV_per_atom": -1.561, "band_gap_with_spin_orbit_eV": 3.62, "least_direct_gap_with_spin_orbit_eV": 3.86, "dimensions_of_bonding": 3, "is_polar": false, "nearest_neighbours_Å": {"Li–Br": 2.71, "Y–Br": 2.78, "Tl–Br": 3.3}, "neighbours": {"Li": "6 Br (2 at 2.71, 2 at 2.74 and 2 at 2.75 Å) [LiBr₆ octahedron]", "Tl": "8 Br at 3.30 to 3.65 Å [1 more Br at 4.19 Å]", "Y": "6 Br (2 at 2.78 and 4 at 2.79 Å) [YBr₆ octahedron]", "Br1": "1 Li at 2.75 Å, 1 Y at 2.79 Å and 3 Tl (1 at 3.31, 1 at 3.54 and 1 at 3.60 Å)", "Br2": "1 Li at 2.74 Å, 1 Y at 2.79 Å and 3 Tl (1 at 3.33, 1 at 3.53 and 1 at 3.65 Å)", "Br3": "1 Li at 2.71 Å, 1 Y at 2.78 Å and 2 Tl at 3.30 and 3.33 Å"}, "lowest_mixture_of_other_formulas": [{"formula": "Tl2YBr5", "space_group": "Pnma", "share_of_atoms": 0.8, "formation_energy_eV_per_atom": -1.586, "structure_is_by_analogy": true}, {"formula": "LiBr", "space_group": "Fm-3m", "share_of_atoms": 0.2, "formation_energy_eV_per_atom": -1.736, "structure_is_from": "the Materials Project"}], "energy_above_that_mixture_meV_per_atom": 16}, "structure": {"cell": {"a": 7.379, "b": 7.72, "c": 12.941, "beta": 124.31}, "sites": [["Li", "2a", 0, 0, 0], ["Tl", "4e", 0.2254, 0.0723, 0.748], ["Y", "2d", 0.5, 0, 0.5], ["Br", "4e", 0.1512, 0.2002, 0.4591], ["Br", "4e", 0.2637, 0.6973, 0.4606], ["Br", "4e", 0.3299, 0.0091, 0.2461]], "relaxed_in": "r²SCAN+rVV10", "before_relaxation": {"source": "a calculated one from the Alexandria database", "space_group": "P2_1/c", "cell": {"a": 7.592, "b": 7.888, "c": 13.186, "beta": 124.84}, "sites": [["Li", "2a", 0, 0, 0], ["Tl", "4e", 0.2279, 0.0702, 0.7473], ["Y", "2d", 0.5, 0, 0.5], ["Br", "4e", 0.1587, 0.2027, 0.4575], ["Br", "4e", 0.258, 0.7052, 0.4582], ["Br", "4e", 0.3323, 0.0137, 0.2473]]}}, "notes_on_the_results": {"notes": ["Through its 6 Br, Li shares faces with 2 Tl, edges with 4 Tl, and corners with 2 Tl and 6 Y. Through its 8 Br, Tl shares faces with 1 Li and 1 Y, edges with 2 Li, 4 Tl and 2 Y, and corners with 1 Li, 6 Tl and 1 Y. Through its 6 Br, Y shares faces with 2 Tl, edges with 4 Tl, and corners with 6 Li and 2 Tl.", "No moments survive from a start with parallel spins.", "The band gap is indirect, from a point near k = (0, 0.33, 0) to the zone-boundary point k = (0.5, 0, 0). The least direct gap lies at the zone-boundary point k = (0.5, 0, 0). Here k is in the reciprocal axes of the conventional cell."], "on_the_method": {"known_error": "On compounds with a large volume per atom in our tests, it missed measured formation enthalpies by 0.06 eV per atom and volumes by 1.7% on average. Its competing phases and elements may have used any of our builds. Put on one zero, their energies agreed within 0.13 meV per atom in nine of ten, but about one magnetic run in fifty ended in another state."}}, "run_times": {"relaxation_and_ground_state": ["The learned potential PET-MAD, first guess at the structure, which DFT may not use (20 atoms): 11 s on 4 vCPUs (AMD EPYC).", "Our DFT code, r²SCAN+rVV10 single point (20 atoms, 18 k-points, spin-polarised): 20 s on 16 vCPUs (Intel Xeon).", "Our DFT code, r²SCAN+rVV10 single point (20 atoms, 12 k-points): 14 s on 4 vCPUs (Intel Xeon).", "Our DFT code, r²SCAN+rVV10 relaxation, 2 runs (20 atoms): 9 s (18 k-points, 6 steps) and 12 s (72 k-points, 2 steps) on 16 vCPUs (Intel Xeon).", "Our DFT code, r²SCAN+rVV10 single point with band energies, 2 runs (20 atoms, 18 k-points): 13 s (bands at 26 k-points) and 16 s (bands at 54 k-points) on 16 vCPUs (Intel Xeon).", "Our DFT code, r²SCAN+rVV10+SOC single point with band energies, 2 runs (20 atoms, 12 k-points): 23 s (bands at 14 k-points) and 32 s (with a search for the band edges over many further k-points) on 16 vCPUs (Intel Xeon).", "Together these used 35 vCPU-minutes."]}}